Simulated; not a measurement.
{"formula": "In2HfI2Br4", "space_group": "C2/m", "property": "refractive index and optical absorption", "method": {"name": "r²SCAN+rVV10 by independent particles, moved to HSE06's gap, without excitons, local fields, phonons or spin–orbit coupling", "program": "dft", "known_error": "In our tests on 54 crystals with direct gaps over 1.2 eV, it missed the refractive index measured below the gap by 3% on average, while Abbe numbers were about a quarter too high, and absorption near the edge was often only half the measured."}, "notes": ["If p, d or f levels of I form a band edge, spin–orbit coupling mixes them, which can brighten a weak or forbidden transition, though not one that parity forbids, and can shrink the spread between polarisations.", "The onsets share the error of HSE06's gap. In our tests on 31 oxides and halides of Zn, Cd, Ga, In, Ge, Sn or Sb, HSE06's gap was nearly always narrower than the measured one, by 0.55 eV on average.", "Coordinates of k are in the reciprocal axes of the conventional cell.", "The remaining notes are on the crystal's structure and ground state.", "The gap of a halide in r²SCAN+rVV10 is typically 25 to 35% too narrow, by our tests.", "With spin–orbit coupling a gap in r²SCAN+rVV10 is usually too narrow, so it needn't be nearer the real one than the gap without."], "caution": "Some of these results are doubtful; see the notes after them.", "values": {"refractive_index_at_long_wavelengths": 2.29, "electronic_permittivity": 5.24, "refractive_index_at_589_nm": 2.44, "refractive_index_at_589_nm_by_polarisation": {"along b": 2.43, "nearly perpendicular to the bc plane": 2.43, "at 3° from c": 2.46}, "birefringence_at_long_wavelengths": 0.027, "birefringence_at_589_nm": 0.031, "abbe_number": 10, "onset_of_direct_absorption_at_1_per_μm_eV": 3.17, "onset_above_band_gap_eV": 0.24, "onset_of_direct_absorption_at_10_per_μm_eV": 3.39, "direct_absorption_at_589_nm_per_μm": 0, "efficiency_of_an_ideal_solar_cell_0.5_μm_thick_by_direct_absorption_percent": 2.7}, "structure": {"cell": {"a": 13.531, "b": 7.341, "c": 7.408, "beta": 123.75}, "sites": [["In", "4i", 0.2458, 0, 0.7975], ["Hf", "2a", 0, 0, 0], ["I", "4i", 0.2492, 0, 0.3244], ["Br", "8j", 0.0332, 0.2481, 0.7891]], "relaxed_in": "r²SCAN+rVV10", "starting_structure": "a calculated one from the Alexandria database"}, "ground_state": {"method": "r²SCAN+rVV10", "program": "dft", "energy_above_hull_meV_per_atom": 13, "magnetic_order": "none"}, "notes_on_the_results": {"notes": ["Every transition is moved up by 0.55 eV, which makes the least direct gap 3.14 eV, as in HSE06. The band gap in HSE06 is 2.93 eV, and without phonons nothing is absorbed between the two.", "The transition across r²SCAN+rVV10's least direct gap, at a point near k = (0.42, 0.39, −0.34), is weak: its Kane energy 2|p|²/m is 0.19 eV, as a mean over polarisations. The first transition at that point whose mean Kane energy is 1 eV or more lies 0.89 eV higher.", "Some polarisation reaches 1 per μm at 3.15 eV, and at 3.26 eV all of them do, a spread of 0.12 eV. The first polarisation lies along b and the last at 15° from c, 90° apart.", "Up to 10 eV, the mean ε₂, smoothed by 0.1 eV, has peaks of 8.0 at 4.8 eV and 3.8 at 9.0 eV.", "Sunlight (AM1.5G) offers 2.3 mA/cm² above the band gap of 2.93 eV, of which a film 500 nm thick on a mirror, with no reflection at its front, absorbs 1.1 by direct transitions. With only the radiative loss of a perfect absorber with that gap, a film's efficiency would be 2.7%.", "Spin–orbit coupling, which is left out, narrows the least direct gap by 0.07 eV, and may move the onsets by as much."]}, "run_times": {"this_property": ["HSE06 single point with band energies (9 atoms, 3×3×3 k-mesh, bands at 6 k-points): 23 s on 16 vCPUs (Intel Xeon).", "r²SCAN+rVV10 single point with independent-particle optics (9 atoms, 60 k-points, 115 bands, k·p interpolation between the k-points): 2.1 min on 4 vCPUs (Intel Xeon).", "r²SCAN+rVV10 single point with independent-particle optics (9 atoms, 60 k-points, 1 k-point for the optics, 27 empty bands): 40 s on 4 vCPUs (Intel Xeon).", "Together these used 17 vCPU-minutes."]}}